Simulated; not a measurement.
{"formula": "C4H2Cl2N2", "space_group": "P2_1/c", "property": "band gap under pressure", "method": {"name": "r²SCAN+rVV10, from cells of slightly less and more volume with the shape and atoms relaxed, at 0 K", "program": "dft", "known_error": "In our tests of r²SCAN on nine mostly stiff crystals without moments, the gap's dE/d ln V was on average 1.0 eV from the measured one and its dE/dP 7 meV per GPa, though a soft crystal's error per GPa can be many times that."}, "notes": ["Its molecules, chains or layers are only weakly bound to one another, so the modulus, and any slope per GPa, is rough.", "The remaining notes are on the crystal's structure and ground state.", "In a crystal of molecules, the gap in r²SCAN+rVV10 was typically 35 to 45% narrower than by G₀W₀ in our tests."], "values": {"gap_slope_with_pressure_meV_per_GPa": -124, "gap_slope_with_log_volume_eV": 1.46, "least_direct_gap_slope_with_log_volume_eV": 1.39, "hydrostatic_bulk_modulus_GPa": 11.8}, "structure": {"cell": {"a": 7.415, "b": 10.594, "c": 6.897, "beta": 90.76}, "sites": [["C", "4e", 0.0429, 0.1463, 0.2502], ["C", "4e", 0.1012, 0.0252, 0.2949], ["C", "4e", 0.2713, 0.0174, 0.3801], ["C", "4e", 0.3016, 0.2276, 0.3621], ["H", "4e", 0.0186, 0.5574, 0.767], ["H", "4e", 0.3295, 0.5722, 0.9242], ["N", "4e", 0.1409, 0.2511, 0.782], ["N", "4e", 0.3742, 0.1192, 0.4141], ["Cl", "4e", 0.1691, 0.6692, 0.3501], ["Cl", "4e", 0.431, 0.139, 0.9062]], "relaxed_in": "r²SCAN+rVV10", "starting_structure": "a measured one from the Crystallography Open Database"}, "ground_state": {"method": "r²SCAN+rVV10", "program": "dft", "energy_above_hull_meV_per_atom": 240, "band_gap_eV": 3.91, "magnetic_order": "none"}, "notes_on_the_results": {"notes": ["With 2% less and more volume (steps of 0.02 in ln V), and the shape and atoms relaxed, the pressure changes by +0.25 and −0.22 GPa, which is a bulk modulus of 11.8 GPa. Each 1% of volume changes a by 0.26%, b by 0.28% and c by 0.47%, and the angles too.", "The r²SCAN+rVV10 gap changes by −30 meV when squeezed and by +28 meV when stretched, so dE/d ln V is 1.46 eV and dE/dP is −124.1 meV per GPa.", "The least direct gap changes by −28 meV when squeezed and by +27 meV when stretched, so its dE/d ln V is 1.39 eV and its dE/dP is −118.0 meV per GPa.", "The remaining notes are on the crystal's structure and ground state.", "Its volume ends 7% smaller than in the measured structure from which it began. The calculation leaves out thermal and zero-point expansion."]}, "run_times": {"this_property": ["r²SCAN+rVV10 relaxation in a fixed cell, 9 runs (40 atoms, 72 k-points): from 18 s (1 step) to 78 s (2 steps) on 16 vCPUs (Intel Xeon), summing to 5.5 min.", "r²SCAN+rVV10 single point with band energies, 3 runs (40 atoms, 24 k-points, bands at 44 k-points): 18 to 26 s each on 16 vCPUs (Intel Xeon), summing to 68 s.", "Together these used 1.8 vCPU-hours."]}}